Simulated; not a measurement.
{"formula": "YN", "space_group": "Fm-3m", "property": "the gap's shift by zero-point motion and by warming, and its slope", "method": {"name": "the gap with temperature, starting from the crystal as relaxed in r²SCAN", "program": "VASP 6.6.1; our DFT code; the learned potential PET-OMAD; the learned potential PET-MAD", "settings": {"functional": "r2SCAN"}, "run_in": "r²SCAN", "by_quantity": ["band gap: r²SCAN's gap plus its shift to 300 K, by r²SCAN's harmonic phonons, and in part a learned potential's expansion of a structure that it relaxed and DFT didn't", "slope of the gap with temperature, zero-point shift of the gap: r²SCAN's harmonic phonons, and in part a learned potential's expansion of a structure that it relaxed and DFT didn't"], "in_general": "Second-order perturbation theory (Allen, Heine and Cardona, non-adiabatic) shifts the ground state's band edges by PBEsol's or r²SCAN's harmonic phonons, corrected for long polar waves. Thermal expansion comes from a learned potential, which relaxes the crystal itself, and its effect from the ground state's method. Anharmonicity, spin–orbit coupling and excitons are omitted. PBE's zero-point shifts mostly lie within 25% of measured ones (Miglio and others, 2020), and slopes are usually too gentle. A run that names no functional takes r²SCAN where the tool allows that for the crystal, and otherwise PBEsol. In our tests on 15 crystals, r²SCAN's zero-point shifts were 40% over measured ones at the median. PBEsol's shifts are ABINIT's or Quantum ESPRESSO 7.5's, with our own pseudopotentials. r²SCAN's are VASP's, from displaced supercells. Our scripts join the sums and work out α, the expansion, supercells' force constants and, outside ABINIT, the longest waves."}, "values": {"zero-point_shift_of_the_gap_with_r²SCAN's_phonons_in_meV": -43, "shift_of_the_gap_at_300_K_from_the_static_crystal's_with_r²SCAN's_phonons_in_meV": 14, "change_of_the_gap_with_temperature_near_300_K_with_r²SCAN's_phonons_in_meV/K": 0.255, "change_of_the_gap_with_temperature_near_300_K_at_a_fixed_lattice_with_r²SCAN's_phonons_in_meV/K": 0.215, "zero-point_shift_of_the_gap_at_a_fixed_lattice_with_r²SCAN's_phonons_in_meV": -52, "shift_of_the_gap_at_300_K_at_a_fixed_lattice_with_r²SCAN's_phonons_in_meV": -3, "band_gap_at_300_K_with_r²SCAN's_phonons_in_eV": 0.59, "Fröhlich_coupling_α_of_the_more_strongly_coupled_carrier_with_r²SCAN's_phonons": 0.9}, "structure": {"cell": {"a": 4.896}, "sites": [["Y", "4a", 0, 0, 0], ["N", "4b", 0.5, 0.5, 0.5]], "relaxed_in": "r²SCAN", "starting_structure": "a measured one from the Crystallography Open Database"}, "notes_on_the_results": {"notes": ["The gap with temperature, by the non-adiabatic theory of Allen, Heine and Cardona in VASP, with r²SCAN's electrons and harmonic phonons in the ground state's own cell. Between the ground state's band edges this calculation has a gap of 0.59 eV.", "At a fixed lattice, zero-point motion moves the valence edge (at Γ) by +52 meV and the conduction edge (at X) by 0, and so the gap by −52. At 300 K these are +36, +33 and −3 meV.", "For comparison, the long-range field of polar phonons alone would bind a hole by 63 meV (α = 0.91, with ⟨√m⟩² = 0.53 electron masses), and an electron by 44 meV (α = 0.64, with ⟨√m⟩² = 0.26 electron masses). That is Fröhlich's αħω, with ε∞ = 9.6, ε₀ = 64.0 and a mean polar phonon of 69 meV. The Born charges and ε∞ are by perturbation theory in our DFT code, with r²SCAN.", "The phonons' mean energy is 37 meV. The atoms' root mean square displacements along one axis at 0 and 300 K are, in pm: N 5.7 and 7.1; Y 3.4 and 6.0.", "The thermal expansion is by the quasi-harmonic approximation to first order, in the learned potential PET-OMAD, on a structure that the potential relaxed and DFT didn't. Put on the ground state's own cell, it changes the volume by +0.56% at 0 K and +1.02% at 300 K. In r²SCAN that moves the gap by +9 and +17 meV, with a slope of +0.040 meV/K near 300 K. A second learned potential, PET-MAD, gives its own expansion, likewise of a structure that it relaxed, by which the gap in r²SCAN moves by +9 and +18 meV, with a slope of +0.043 meV/K. Such potentials' expansions are typically 10 to 20% off measurement.", "In all, the gap lies −43 meV from the static crystal's at 0 K, and +14 meV at 300 K. Near 300 K it changes by +0.255 meV/K: +0.215 by vibrations and +0.040 by expansion. With r²SCAN's static gap of 0.58 eV, that leaves 0.59 eV at 300 K.", "The phonons were calculated in one supercell, of 54 atoms and with one wave vector for its electrons, and interpolated to a mesh of 32×32×32, with a correction for longer polar waves. Halving that mesh moves the shifts at 0 and 300 K by 10 and 8 meV, and the slope by 0.01 meV/K."], "on_the_method": {"caveats": ["A second learned potential, PET-MAD, gives its own expansion, likewise of a structure that it relaxed, by which the gap in r²SCAN moves by +9 and +18 meV, with a slope of +0.043 meV/K. Such potentials' expansions are typically 10 to 20% off measurement."]}}, "run_times": {"this_calculation": ["Our DFT code, r²SCAN single point, 8 runs (2 atoms): from 1 s (9×9×9 k-mesh) to 2 s (11×11×11 k-mesh) on 4 vCPUs, summing to 13 s.", "Our DFT code, r²SCAN DFPT permittivity and Born charges with their ground state (2 atoms, 9×9×9 k-mesh, 12×12×12 k-mesh for the field's response in a reduced basis): 17 s on 4 vCPUs (AMD EPYC).", "The learned potential PET-OMAD, relaxation, and quasi-harmonic phonons in supercells (2-atom unit cell): 30 s on 4 vCPUs (AMD EPYC).", "Our DFT code, r²SCAN single point with band energies, 7 runs (2 atoms, 9×9×9 k-mesh, bands at 48 k-points): 1 to 2 s each on 4 vCPUs (Intel Xeon), summing to 13 s.", "The learned potential PET-MAD, relaxation, and quasi-harmonic phonons in supercells (2-atom unit cell): 36 s on 4 vCPUs (AMD EPYC)."]}}